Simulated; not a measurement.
{"formula": "BaMo(PO4)2", "space_group": "P-3", "property": "band gap and magnetic moments under pressure", "method": {"name": "r²SCAN+U (U = 2.7 eV on Mo), from cells of slightly less and more volume with the shape and atoms relaxed, at 0 K", "program": "dft", "known_error": "In our tests of r²SCAN on nine mostly stiff crystals without moments, the gap's dE/d ln V was on average 1.0 eV from the measured one and its dE/dP 7 meV per GPa, though a soft crystal's error per GPa can be many times that, and those tests say nothing of a magnet's slopes."}, "notes": ["The remaining notes are on the crystal's structure and ground state.", "The gap in r²SCAN+U may be too narrow, but a U on Mo or W can also open a gap in a crystal that is really a metal.", "r²SCAN+U can choose the wrong magnetic order, or give one to a crystal that really has none."], "caution": "The crystal's structure or ground state is in some doubt; see the notes after the results.", "values": {"gap_slope_with_pressure_meV_per_GPa": 50.1, "gap_slope_with_log_volume_eV": -2.7, "least_direct_gap_slope_with_log_volume_eV": -1.24, "log_moment_slope_with_log_volume": 0.03, "hydrostatic_bulk_modulus_GPa": 54.0}, "structure": {"cell": {"a": 4.908, "c": 7.824}, "sites": [["Ba", "1a", 0, 0, 0], ["Mo", "1b", 0, 0, 0.5], ["P", "2d", "1/3", "2/3", 0.2739], ["O", "2d", "1/3", "2/3", 0.0805], ["O", "6g", 0.0619, 0.3487, 0.339]], "relaxed_in": "r²SCAN+U (U = 2.7 eV on Mo)", "starting_structure": "a calculated one from the Alexandria database"}, "ground_state": {"method": "r²SCAN+U", "program": "dft", "energy_above_hull_meV_per_atom": 6, "band_gap_eV": 1.56, "magnetic_order": "ferromagnetic", "kind_of_order_is_decided_in_this_method": false}, "notes_on_the_results": {"notes": ["With 2% less and more volume (steps of 0.02 in ln V), and the shape and atoms relaxed, in the same magnetic order, the pressure changes by +1.13 and −1.03 GPa, which is a bulk modulus of 54.0 GPa. Each 1% of volume changes a by 0.32% and c by 0.36%.", "The r²SCAN+U gap changes by +53 meV when squeezed and by −55 meV when stretched, so dE/d ln V is −2.70 eV and dE/dP is 50.1 meV per GPa.", "The least direct gap changes by +24 meV when squeezed and by −26 meV when stretched, so its dE/d ln V is −1.24 eV and its dE/dP is 23.0 meV per GPa.", "The integral of the spin density's size, which is 0.18 μB per atom, changes by −0.05% when squeezed and by +0.05% when stretched, so d ln m/d ln V is 0.03. The net moment doesn't change.", "The remaining notes are on the crystal's structure and ground state.", "The crystal lies 6 meV per atom above another structure of this formula, one from the Materials Project in space group P-1.", "The magnetic order is undecided, since the lowest states are too close to rank with confidence."]}, "run_times": {"this_property": ["r²SCAN+U relaxation in a fixed cell, 5 runs (12 atoms, 288 k-points, spin-polarised): from 12 s (1 step) to 24 s (6 steps) on 16 vCPUs (AMD EPYC), summing to 85 s.", "r²SCAN+U single point with band energies, 3 runs (12 atoms, 288 k-points, spin-polarised): from 12 s (bands at 48 k-points) to 13 s (bands at 49 k-points) on 16 vCPUs (AMD EPYC), summing to 37 s.", "Together these used 33 vCPU-minutes."]}}